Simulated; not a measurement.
{"formula": "Fe5O3F7", "space_group": "C2", "property": "band gap", "method": {"name": "HSE06, without phonons or spin–orbit coupling", "program": "dft", "known_error": "In our tests on 44 magnetic insulators of 3d metals, HSE06 missed the measured gap, mostly an edge of absorption, by 0.7 eV on average, and was usually too wide."}, "notes": ["Coordinates of k are in the reciprocal axes of the conventional cell.", "The remaining notes are on the crystal's structure and ground state.", "r²SCAN+U can choose the wrong magnetic order, or give one to a crystal that really has none."], "structure": {"cell": {"a": 6.581, "b": 6.721, "c": 15.565, "beta": 89.79}, "sites": [["Fe", "2a", 0, 0, 0], ["Fe", "2b", 0, 0.4727, 0.5], ["Fe", "4c", 0.0014, 0.0224, 0.3942], ["Fe", "4c", 0.0263, 0.4905, 0.6931], ["Fe", "4c", 0.0287, 0.5003, 0.8989], ["Fe", "4c", 0.0214, 0.9971, 0.1997], ["O", "4c", -0.0017, 0.3115, 0.4003], ["O", "4c", 0.1791, 0.9986, 0.0979], ["O", "4c", 0.1964, 0.999, 0.2931], ["F", "2a", 0, 0.2941, 0], ["F", "2a", 0, 0.7055, 0], ["F", "4c", 0.0035, 0.7021, 0.599], ["F", "4c", 0.007, 0.2965, 0.7955], ["F", "4c", 0.0087, 0.7006, 0.7941], ["F", "4c", 0.2029, 0.0079, 0.5009], ["F", "4c", 0.2115, 0.9996, 0.9007], ["F", "4c", 0.2155, 0.0023, 0.7124]], "relaxed_in": "r²SCAN+U (U = 2.5 eV on Fe)", "starting_structure": "a calculated one from the Materials Project"}, "values": {"band_gap_eV": 1.38, "gap_type": "direct", "valence_top_at": "zone-boundary point k = (0, 1, 0.5)", "conduction_bottom_at": "zone-boundary point k = (0, 1, 0.5)", "least_direct_gap_eV": 1.38, "sizes_of_the_largest_moments_within_atomic_spheres_μB": {"Fe": 4.04, "O": 0.27}}, "ground_state": {"method": "r²SCAN+U", "program": "dft", "energy_above_hull_meV_per_atom": 35, "band_gap_eV": 0.87, "magnetic_order": "ferrimagnetic"}, "notes_on_the_results": {"notes": ["Both edges belong to the spin of the negative moments."]}, "run_times": {"this_property": ["HSE06 single point with band energies (30 atoms, 30 k-points, bands at 4 k-points, spin-polarised): 9.5 min on 16 vCPUs (Intel Xeon)."]}}